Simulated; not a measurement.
{"formula": "KNiF3", "space_group": "Pm-3m", "property": "a first look at the mean thermal expansion and, from orthorhombic up, each axis's", "method": {"name": "quasi-harmonic phonons in a learned potential, starting from the crystal as relaxed in r²SCAN+U (U = 2.4 eV on Ni)", "program": "the learned potential PET-OMat", "settings": {"potential": "PET-OMat"}, "run_in": "PET-OMat", "by_quantity": ["bulk modulus: PET-OMat, Reuss's bound at 300 K, on a structure that the potential relaxed and DFT didn't", "Grüneisen parameter, linear thermal expansion: PET-OMat, quasi-harmonic to first order, on a structure that the potential relaxed and DFT didn't, at 300 K", "heat capacity: PET-OMat, quasi-harmonic to first order, at constant pressure, on a structure that the potential relaxed and DFT didn't, at 300 K", "mean linear thermal expansion: PET-OMat, quasi-harmonic to first order, on a structure that the potential relaxed and DFT didn't"], "in_general": "The potential, not DFT, relaxes the crystal, whose phonons are calculated with it pulled and pushed. Grüneisen's relation gives the expansion, at the volume of 0 K. A potential's phonons can change erratically with strain. Which axis expands most is often wrong. The potential gives the forces and stresses. Our own scripts relax the crystal and take its compliance and force constants by finite differences, phonopy interpolates those, and the scripts sum over the modes.", "caveats": ["This first-order formula was chosen here over the full quasi-harmonic one because it matched measured expansions better, and this crystal may have been among those compared."]}, "structure": {"cell": {"a": 4.016}, "sites": [["K", "1a", 0, 0, 0], ["Ni", "1b", 0.5, 0.5, 0.5], ["F", "3c", 0, 0.5, 0.5]], "relaxed_in": "r²SCAN+U (U = 2.4 eV on Ni)", "starting_structure": "a measured one from the Crystallography Open Database"}, "values": {"mean_linear_thermal_expansion_at_300_K_by_a_learned_potential_in_10⁻⁶/K": 17.3, "mean_linear_thermal_expansion_from_300_to_1000_K_by_a_learned_potential_in_10⁻⁶/K": 19.0, "mean_Grüneisen_parameter_at_300_K_by_a_learned_potential": 1.38, "thermal_pressure_coefficient_at_300_K_by_a_learned_potential_in_MPa/K": 3.77, "Reuss_bulk_modulus_at_300_K_by_a_learned_potential_in_GPa": "69.2 (and 75.8 at 0 K without vibrations)", "heat_capacity_at_constant_pressure_at_300_K_by_a_learned_potential_in_J/(K·mol_of_atoms)": 22.9, "thermal_expansion_along_a_at_300_K_by_a_learned_potential_in_10⁻⁶/K": 17.3, "thermal_expansion_along_b_at_300_K_by_a_learned_potential_in_10⁻⁶/K": 17.3, "thermal_expansion_along_c_at_300_K_by_a_learned_potential_in_10⁻⁶/K": 17.3}, "notes_on_the_results": {"notes": ["Thermal expansion, quasi-harmonic to first order, in the learned potential PET-OMat, which learned PBE. The potential itself relaxed the crystal, to 13.45 Å³ per atom, and every value here is for that structure, which DFT didn't relax. The phonons are on a dense mesh, with the crystal pulled and pushed a little. It leaves out electrons, spins, defects, melting and other changes of phase, and any anharmonicity beyond the modes' shift with strain. PET-OMat learned the oxides and fluorides of Ni with a Hubbard U. PET-OMat takes no spins as input, and learned mostly from parallel ones.", "At 300 K the mean linear coefficient is 17.3 × 10⁻⁶/K. The mean coefficient is 9.2 at 100 K, 15.1 at 200 K, 18.3 at 400 K, 18.9 at 500 K, 19.3 at 700 K and 19.6 at 1000 K, and averages 19.0 from 300 to 1000 K. The modes and the stiffness are kept as at 0 K, so a real crystal's coefficient usually rises further when hot.", "At 300 K the coefficient is the mean Grüneisen parameter, 1.38, times the heat capacity, 2.74 J/(K cm³), over three times the bulk modulus, 72.4 GPa by Reuss's bound, all at the volume that zero-point motion gives at 0 K. The first two multiply to the thermal pressure coefficient, by which the pressure rises at fixed volume: 3.77 MPa/K.", "The lowest third of the modes, at 111 cm⁻¹ on average and with 50% of their kinetic energy on K, have a Grüneisen parameter of 1.39, and add 6.3 × 10⁻⁶/K to the mean coefficient. For the middle third (188 cm⁻¹, 70% on F) those are 1.00 and 4.4, and for the highest (352 cm⁻¹, 74% on F) 1.80 and 6.6.", "Zero-point motion changes the static crystal's volume by +1.04%, and warming to 300 K by a further +0.99%. That takes the bulk modulus from the static crystal's 75.8 GPa to 69.2. The heat capacity at 300 K is 22.4 J/(K·mol of atoms) at constant volume, and 22.9 at constant pressure."]}, "run_times": {"this_calculation": ["The learned potential PET-OMat, relaxation (5 atoms): 11 s on 4 vCPUs (AMD EPYC).", "The learned potential PET-OMat, relaxation, and quasi-harmonic phonons in supercells (5-atom unit cell): 42 s on 4 vCPUs (AMD EPYC).", "Together these used 3.5 vCPU-minutes."]}}